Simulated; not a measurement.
{"formula": "La2Au4Ga3Al", "space_group": "P-4m2", "property": "Bader charges", "method": {"name": "r²SCAN, with Bader's analysis of the density", "program": "our DFT code", "known_error": "In our tests on over 100 crystals, our DFT code's and VASP's mean charges of an element differed by 0.01 e in the median, and by about 0.3 e at most, in perchlorates, where our DFT code's match a calculation with all the electrons."}, "notes": ["Sites are numbered by element in the order of the structure's list, and are given only where an element's atoms differ by 0.05 e or more.", "A Bader charge is not an oxidation state: in a salt it's usually smaller, and in an alloy it also counts how the atoms share the space.", "Our own script averages the atoms' charges, and gives any maximum of the density on a bond between two like atoms of a non-metal or metalloid to those atoms.", "Electrons between the atoms, as in an electride, count as an atom's unless the density has a maximum there.", "The values leave out spin–orbit coupling."], "structure": {"cell": {"a": 4.445, "c": 10.531}, "sites": [["La", "2g", 0, 0.5, 0.2476], ["Au", "1a", 0, 0, 0], ["Au", "1b", 0.5, 0.5, 0], ["Au", "2g", 0, 0.5, 0.6274], ["Ga", "1c", 0.5, 0.5, 0.5], ["Ga", "2g", 0, 0.5, 0.8681], ["Al", "1d", 0, 0, 0.5]], "relaxed_in": "r²SCAN", "starting_structure": "a calculated one from the Alexandria database"}, "values": {"mean_charges_e": {"La": 1.64, "Au": -1.44, "Ga": 0.3, "Al": 1.59}, "charges_of_unlike_sites_e": {"Au1": -0.92, "Au2": -0.92, "Au3": -1.95}, "mean_basin_volumes_Å3": {"La": 22.4, "Au": 26.7, "Ga": 15.7, "Al": 9.3}}, "ground_state": {"method": "r²SCAN", "program": "our DFT code", "energy_above_hull_meV_per_atom": 3, "magnetic_order": "none"}, "run_times": {"this_property": ["Our DFT code, r²SCAN single point with Bader charges (10 atoms, 432 k-points): 45 s on 4 vCPUs (AMD EPYC)."]}}